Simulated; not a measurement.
{"formula": "FeNi2Ga3", "space_group": "P4/mmm", "property": "Bader charges", "method": {"name": "r²SCAN, with Bader's analysis of the density", "program": "our DFT code", "known_error": "In our tests on over 100 crystals, our DFT code's and VASP's mean charges of an element differed by 0.01 e in the median, and by about 0.3 e at most, in perchlorates, where our DFT code's match a calculation with all the electrons."}, "notes": ["Sites are numbered by element in the order of the structure's list, and are given only where an element's atoms differ by 0.05 e or more.", "A Bader charge is not an oxidation state: in a salt it's usually smaller, and in an alloy it also counts how the atoms share the space.", "Our own script averages the atoms' charges, and gives any maximum of the density on a bond between two like atoms of a non-metal or metalloid to those atoms.", "Electrons between the atoms, as in an electride, count as an atom's unless the density has a maximum there.", "The remaining notes are on the crystal's structure and ground state.", "r²SCAN puts the magnetic metals Cr, Fe and Co too low in energy beside many of their compounds, so one that has been made can seem unstable, most of all where that element is among its competing phases.", "r²SCAN can give a metal moments that are too large, or that the real one lacks, and can choose the wrong order."], "caution": "The crystal's structure or ground state is in some doubt; see the notes after the results.", "values": {"mean_charges_e": {"Fe": 0.08, "Ni": -0.36, "Ga": 0.21}, "charges_of_unlike_sites_e": {"Ga1": 0.34, "Ga2": 0.14}, "mean_basin_volumes_Å3": {"Fe": 12.3, "Ni": 12.0, "Ga": 12.4}}, "structure": {"cell": {"a": 2.825, "c": 9.237}, "sites": [["Fe", "1a", 0, 0, 0], ["Ni", "2g", 0, 0, 0.3392], ["Ga", "1d", 0.5, 0.5, 0.5], ["Ga", "2h", 0.5, 0.5, 0.1783]], "relaxed_in": "r²SCAN", "starting_structure": "a calculated one from the Alexandria database"}, "ground_state": {"method": "r²SCAN", "program": "our DFT code", "energy_above_hull_meV_per_atom": 112, "magnetic_order": "antiferromagnetic", "kind_of_order_is_decided_in_this_method": false}, "notes_on_the_results": {"notes": ["The remaining notes are on the crystal's structure and ground state.", "The magnetic order is undecided, since the lowest states are too close to rank with confidence.", "In its magnetic order, a distortion strains the crystal by up to 3.0%, which is averaged out in the structure that is given."]}, "run_times": {"this_property": ["Our DFT code, r²SCAN single point with Bader charges (12 atoms, 624 k-points, spin-polarised): 51 s on 16 vCPUs (AMD EPYC)."]}}